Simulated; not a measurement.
{"formula": "KPrO2", "space_group": "R-3m", "property": "lattice thermal conductivity", "of": {"temperature_K": 600}, "method": {"name": "the phonons' Boltzmann equation with three-phonon, four-phonon and isotope scattering, and wave-like tunnelling between branches, on forces from r²SCAN", "program": "Our DFT code, phono3py 4.13 and FourPhonon 1.3, with our own scripts for the force constants", "known_error": "In our test of r²SCAN near 300 K on 7 crystals with such strongly damped phonons, it was typically a factor of 1.4 from the measured value, and mostly too low."}, "notes": ["The conductivity is a mean over directions, for the perfect lattice as it is at 0 K, whether or not that survives to this temperature.", "The force constants were fitted to the forces in 108 randomly displaced supercells, with Born charges found by perturbation theory in our DFT code with r²SCAN.", "The strongest bonds set the cubic forces' share, which says little of a loosely held atom.", "The carriers' medians are weighted by the heat that each mode carries, and that of the free path needn't be the product of the other two. These medians follow whichever modes still carry the heat, so more scattering can raise them.", "The carriers' speed along a direction is only its part that way, and the figures that name no direction are of the mean.", "Branches are counted from the lowest at each wavevector.", "The phonons' mesh has 3,969 wavevectors, and a listed mode's share of the heat is that of all its equivalent wavevectors together. The modes nearest Γ also stand for the longer waves that the mesh misses, so their shares, and those of the lowest frequencies, depend on the mesh. The four-phonon rates are sampled at random, so the lifetime and share of a mode that is scattered mostly that way can be far off.", "Tunnelling between branches is in the conductivity, and is left out of the shares of the heat and of the medians.", "The grains' walls are taken to scatter every phonon. The values by axis within one grain have the bulk crystal's tunnelling.", "The 4f levels of Pr, which scatter phonons and hold heat in a real crystal, are left out.", "Wavevectors q are in the reciprocal axes of the conventional cell.", "Our tests of these vibrations against measurement had no crystal with a partly filled 4f shell in the core.", "The remaining notes are on the crystal's structure and ground state.", "Pr is calculated as trivalent, with its 4f electrons held in the core, so their moment and levels are left out. Its PAW file is pslibrary's, regenerated with an added f projector that was set by agreement with VASP.", "Pr's filled 4f level can really lie above the anions' bands, and narrow the gap greatly.", "The gap in r²SCAN is usually too narrow, unless a real 4f level lies inside it."], "caution": "Some of these results are doubtful; see the notes after them.", "structure": {"cell": {"a": 3.663, "c": 18.761}, "sites": [["K", "3a", 0, 0, 0], ["Pr", "3b", 0, 0, 0.5], ["O", "6c", 0, 0, 0.2316]], "relaxed_in": "r²SCAN", "starting_structure": "a measured one from the Crystallography Open Database"}, "values": {"conductivity_W_per_m_K": 2.8, "conductivity_by_axis_W_per_m_K": {"a": 3.5, "b": 3.5, "c": 1.4}, "isotopically_pure_conductivity_W_per_m_K": 2.8, "conductivity_in_100_nm_grains_W_per_m_K": 2.3, "conductivity_by_axis_within_one_100_nm_grain_W_per_m_K": {"a": 2.9, "b": 2.9, "c": 1.1}, "frequency_below_which_heat_is_carried_in_100_nm_grains_cm-1": {"50%": 89, "90%": 244}, "percent_of_heat_by_the_lowest_three_branches_in_100_nm_grains": 67, "lattice_thermal_diffusivity_mm2_per_s": 1.3, "isochoric_heat_capacity_MJ_per_m3_K": 2.21, "heat_carriers": {"median_free_path_nm": 8.6, "median_speed_km_per_s": 3.0, "median_lifetime_ps": 2.8, "percent_of_heat_capacity_that_carries_half_the_heat": 1.8}, "heat_carriers_along_the_best_direction": {"median_speed_km_per_s": 2.3, "median_lifetime_ps": 2.5, "percent_of_heat_capacity_that_carries_half_the_heat": 1.3}, "heat_carriers_along_the_worst_direction": {"median_speed_km_per_s": 2.1, "median_lifetime_ps": 6.1, "percent_of_heat_capacity_that_carries_half_the_heat": 0.27}, "frequency_below_which_heat_is_carried_cm-1": {"50%": 76, "90%": 176}, "percent_of_heat_by_frequency_cm-1": {"0 to 50": 32, "50 to 100": 31, "100 to 150": 24, "150 to 200": 4, "200 to 250": 0, "250 to 300": 4, "over 300": 4}, "percent_of_heat_by_branch": {"1": 14, "2": 30, "3": 28, "4": 9, "5": 9, "6": 2, "7 to 12": 8}, "modes_that_carry_the_most_heat": [{"branch": 3, "at": "q = (1/21, 0, 0)", "equivalent_wavevectors": 6, "frequency_cm-1": 30, "speed_km_per_s": 6.0, "lifetime_ps": 27, "percent_of_heat": 5.5}, {"branch": 2, "at": "q = (1/21, 0, 0)", "equivalent_wavevectors": 6, "frequency_cm-1": 18, "speed_km_per_s": 3.5, "lifetime_ps": 40, "percent_of_heat": 2.8}, {"branch": 2, "at": "q = (1/21, 0, 1/3)", "equivalent_wavevectors": 6, "frequency_cm-1": 25, "speed_km_per_s": 3.1, "lifetime_ps": 36, "percent_of_heat": 2.0}, {"branch": 1, "at": "q = (1/21, 0, 1/3)", "equivalent_wavevectors": 6, "frequency_cm-1": 23, "speed_km_per_s": 3.1, "lifetime_ps": 34, "percent_of_heat": 1.9}, {"branch": 2, "at": "q = (0, 1/21, 1/3)", "equivalent_wavevectors": 6, "frequency_cm-1": 25, "speed_km_per_s": 3.2, "lifetime_ps": 29, "percent_of_heat": 1.7}, {"branch": 3, "at": "q = (0, 1/21, 1/3)", "equivalent_wavevectors": 6, "frequency_cm-1": 37, "speed_km_per_s": 5.0, "lifetime_ps": 11, "percent_of_heat": 1.6}, {"branch": 3, "at": "q = (1/21, 1/21, 0)", "equivalent_wavevectors": 6, "frequency_cm-1": 52, "speed_km_per_s": 5.8, "lifetime_ps": 10, "percent_of_heat": 1.6}, {"branch": 3, "at": "q = (0, 0, 1/3)", "equivalent_wavevectors": 2, "frequency_cm-1": 27, "speed_km_per_s": 4.5, "lifetime_ps": 29, "percent_of_heat": 1.6}], "heat_capacity_weighted_anharmonic_linewidth_percent_of_frequency": 6.4, "cubic_forces_at_classical_thermal_displacements_percent_of_harmonic": 28, "four_phonon_percent_of_heat_carrying_phonons_scattering": 18, "tunnelling_percent_of_conductivity": 10}, "ground_state": {"method": "r²SCAN", "program": "our DFT code", "energy_above_hull_meV_per_atom": 0, "magnetic_order_without_4f_moments": "none"}, "notes_on_the_results": {"notes": ["The conductivity would be 24% higher without four-phonon scattering, and 2% lower in the relaxation-time approximation.", "Our own correction for the longest sound waves, which phono3py's mesh samples poorly, gives 8% of the conductivity.", "Tunnelling isn't calculated again for the mean values without four-phonon scattering, with one isotope of each element and in grains, but is held at 0.27 W/(m K).", "By the fitted force constants, the lowest optical mode at Γ is 94 cm⁻¹, moving the atoms mostly perpendicular to c, with 80% of its kinetic energy on K and 20% on Pr; and the lowest mode of the waves that double the cell, at q = (0, 0, 3/2), is 45 cm⁻¹, moving the atoms mostly perpendicular to c, with 87% of its kinetic energy on Pr and 13% on O.", "At 600 K its phonons are strongly damped. Heat then also shifts their frequencies, which is left out, and can change the value by a third or more.", "A separate calculation of its harmonic spectrum, by frozen waves, found no imaginary mode at its own wavevectors.", "The remaining notes are on the crystal's structure and ground state.", "Learned potentials relaxed some other structures of this formula and put them higher, and DFT didn't calculate them, so one may still be lower."]}, "run_times": {"this_property": ["Drawing of randomly displaced supercells: 1 s on 4 vCPUs (AMD EPYC).", "Our DFT code, r²SCAN single point, 110 runs: from 7 s (16 atoms, 2×2×2 k-mesh) to 28 s (32 atoms, 2×2×2 k-mesh) on 4 vCPUs (AMD EPYC), summing to 28 min.", "Our DFT code, r²SCAN single point, 2 runs (32 atoms, 18 k-points): 10 to 19 s each on 16 vCPUs (AMD EPYC).", "Our DFT code, r²SCAN DFPT permittivity and Born charges with their ground state (4 atoms, 196 k-points, 256-point k-mesh for the field's response in a reduced basis, 672-point k-mesh for the sum of the electric susceptibility): 2.1 min on 4 vCPUs (AMD EPYC).", "phono3py and FourPhonon, phonon Boltzmann transport with three-phonon scattering and randomly sampled four-phonon processes, after a fit of force constants to given forces (4 atoms, 3,969 three-phonon q-points): 4.0 min on 16 vCPUs (AMD EPYC).", "Together these used 3.2 vCPU-hours."]}}